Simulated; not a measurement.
{"formula": "Pd8AlSb2", "space_group": "Immm", "property": "electric field gradients and quadrupole couplings", "method": {"name": "r²SCAN", "program": "our DFT code", "known_error": "In our tests on 74 crystals, 83 quadrupole couplings of various elements lay typically 10% from the measured ones, and within 25% four times in five, though small ones can be far off."}, "notes": ["The gradients are for atoms at rest. Vzz is the tensor's principal value of largest size. A coupling is the size of eQVzz/h, for the isotope's tabulated quadrupole moment Q (Stone, IAEA, INDC(NDS)-0833, 2021). A site's number counts its element's sites in the structure's order.", "Spin–orbit coupling is left out, which can move the gradients at and beside Sb. In our tests it moved some heavy elements' by next to nothing, and Bi's in Bi₂Se₃ by over half."], "caution": "Some of these results are doubtful; see the notes after them.", "structure": {"cell": {"a": 4.076, "b": 7.46, "c": 11.824}, "sites": [["Pd", "4g", 0, 0.3, 0], ["Pd", "4i", 0, 0, 0.1337], ["Pd", "8l", 0, 0.2363, 0.3387], ["Al", "2b", 0, 0.5, 0.5], ["Sb", "4j", 0.5, 0, 0.3161]], "relaxed_in": "r²SCAN", "starting_structure": "a calculated one from the Alexandria database"}, "values": {"sites": {"Pd1": {"Vzz_1e21_V_per_m2": -0.51, "asymmetry": 0.89, "isotope": "105Pd", "quadrupole_coupling_size_MHz": 8.09, "highest_NQR_line_MHz": 2.18}, "Pd2": {"Vzz_1e21_V_per_m2": -5.73, "asymmetry": 0.3, "isotope": "105Pd", "quadrupole_coupling_size_MHz": 91.4, "highest_NQR_line_MHz": 27.0}, "Pd3": {"Vzz_1e21_V_per_m2": 5.1, "asymmetry": 0.19, "isotope": "105Pd", "quadrupole_coupling_size_MHz": 81.4, "highest_NQR_line_MHz": 24.2}, "Al": {"Vzz_1e21_V_per_m2": 1.03, "asymmetry": 0.53, "isotope": "27Al", "quadrupole_coupling_size_MHz": 3.64, "highest_NQR_line_MHz": 1.04}, "Sb": {"Vzz_1e21_V_per_m2": -3.54, "asymmetry": 0.4, "Vzz_axis": "along b", "isotope": "121Sb", "quadrupole_coupling_size_MHz": 46.5, "highest_NQR_line_MHz": 13.5}}}, "ground_state": {"method": "r²SCAN", "program": "our DFT code", "energy_above_hull_meV_per_atom": 33, "magnetic_order": "none"}, "notes_on_the_results": {"notes": ["At Sb, a coarser mesh of k-points changes the gradient by 8%.", "By Löwdin's projections, Sb's p orbital along the axis of Vzz holds 1.12 electrons, and the two across it 1.09 each on average. These counts move charge from anions to cations, so they compare only between sites with like neighbours, and to about 0.03 electron. In our tests an imbalance of under 0.2 electron followed the gradient poorly.", "The gradient at Pd1, Pd2 and Pd3 is what is left of large parts that cancel. In our repeats of gradients over 0.3 × 10²¹ V/m² that passed our other checks, our DFT code's and VASP's sizes differed by over a quarter at 3 of 36 sites of Pd and 12 of 55 of Pt.", "At Pd1, Pd2, Pd3 and Al, a coarser mesh of k-points may change the gradient by up to a quarter, or by 0.04 × 10²¹ V/m² where it is small.", "Where the asymmetry is near 1, Vzz's sign and axis say little."]}, "run_times": {"this_property": ["Our DFT code, r²SCAN single point with electric field gradients (11 atoms, 1,080 k-points): 17 s on 16 vCPUs (AMD EPYC).", "Our DFT code, r²SCAN single point with electric field gradients (11 atoms, 540 k-points): 28 s on 4 vCPUs (AMD EPYC).", "Our DFT code, r²SCAN single point (11 atoms, 540 k-points): 38 s on 4 vCPUs (AMD EPYC).", "Together these used 8.9 vCPU-minutes."]}}